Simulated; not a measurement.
{"formula": "AuIn5S8", "space_group": "F-43m", "property": "second-order optical susceptibility", "method": {"name": "r²SCAN perturbation theory to third order, for the electrons at low frequency with the ions held", "program": "The DFT code, with our own scripts for the figures over directions", "known_error": "The error of these figures isn't known, since our tests against measurement counted no such run."}, "notes": ["The response has local fields but no excitons, and keeps r²SCAN's own gap, which is about 0.2 eV on its k-mesh, though a mesh can miss the band edges.", "A direction in square brackets is a lattice vector's.", "If spin–orbit coupling, which this response leaves out, makes the real gap narrower than r²SCAN's is without it, the electrons' response is probably larger, and if it closes or inverts the gap these values don't hold.", "The remaining notes are on the crystal's structure and ground state.", "The ground state's two gaps alone don't show whether spin–orbit coupling has inverted the bands."], "caution": "Some of these results are doubtful; see the notes after them.", "values": {"powder_d_pm_per_V": null, "largest_d_with_pump_and_harmonic_polarised_alike_pm_per_V": null}, "structure": {"cell": {"a": 10.857}, "sites": [["Au", "4a", 0, 0, 0], ["In", "4c", 0.25, 0.25, 0.25], ["In", "16e", 0.6305, 0.6305, 0.6305], ["S", "16e", 0.3838, 0.3838, 0.3838], ["S", "16e", 0.8684, 0.8684, 0.8684]], "relaxed_in": "r²SCAN", "starting_structure": "a calculated one from the Alexandria database"}, "ground_state": {"method": "r²SCAN", "program": "dft", "energy_above_hull_meV_per_atom": 22, "magnetic_order": "none"}, "notes_on_the_results": {"notes": ["This run failed a check, so its figures are only in these notes, as calculated, and aren't given as values. In r²SCAN the gap is only 0.15 eV, under our limit of 0.3 eV, below which a response of third order may be far off. In r²SCAN the least direct gap is only 0.28 eV, under our limit of 0.7 eV, below which a response of third order depends strongly on the gap, and may not be converged.", "d = χ⁽²⁾/2 in pm/V, with x, y and z along a, b and c: d₁₄ = +17.4, and symmetry gives the rest.", "Kurtz and Perry's root mean square over orientations, as for a powder, is 14.7 pm/V. With the pump and its harmonic polarised alike, d reaches 20.1 pm/V, along [111].", "The electrons' refractive index at low frequency is 2.874. Miller's ratio, the powder's d over the cube of the mean susceptibility of 7.26, is 0.039 pm/V. The run bounds its own numerical error at 0.08 pm/V in an entry of d.", "The remaining notes are on the crystal's structure and ground state.", "In r²SCAN, a gap as narrow as this crystal's is often half the real one, or less."]}, "run_times": {"this_property": ["r²SCAN DFPT Raman tensors and χ⁽²⁾ with their ground state (14 atoms, 3×3×3 k-mesh, 6×6×6 k-mesh for the density and further k-points of its own for the field's response): 11 min on 16 vCPUs (Intel Xeon)."]}}